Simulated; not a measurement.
{"material": "LaCu₂ on 6H-SiC(000-1)", "family": "contacts to silicon carbide", "design": {"semiconductor": "6H-SiC", "face": "(000-1)", "contact": "LaCu2"}, "name": "LaCu₂ on 6H-SiC(000-1)", "semiconductor": "6H-SiC", "semiconductor_face": "(000-1)", "contact": "LaCu2", "contact_structure": "relaxed from COD 1524225", "contact_space_group": "P6/mmm", "spin": "none, so any magnetic order is left out", "terminating_element": null, "segregated_element": null, "method": "Periodic cells of alternating semiconductor and contact, each with two interfaces and its own orientation of the contact, which takes the strain. The learned potential PET-MAD chose each cell's endings and arrangement. Our DFT code then relaxed all but the semiconductor's middle in r²SCAN (PAW, 480 eV). A barrier joins r²SCAN's Fermi level to the bulk's HSE06 band edges through the electrostatic potential in that middle, with spin–orbit coupling in the valence edge. It is the named face's, and the interface energy is the mean of that face's and the opposite one's. The interface energy is against the bulk semiconductor and the strained contact, whose strain energy is the learned potential's, at the chemical potentials given, which are in the middle of any range that is left free, and against the pure element for any added atoms. That with no reservoir has each cell at the potentials that favour it least, of those that the two crystals allow. A relaxation has settled once its forces are under 0.12 eV/Å and the next step promises under 0.03 eV, or once they are under 0.35 eV/Å and two steps have gained under 0.03 eV.", "check_against_measurements": {"summary": "This method failed its comparison with measurements on such contacts. Against 8 published barriers of cleanly laid or reacted contacts on bare 6H-SiC, it was 0.39 eV off (root mean square), and 0.18 eV too high on average. Seven more, on oxygen-covered 3C-SiC, were 0.71 eV too low. Over all 15, the difference between two contacts was 0.51 eV off, which is worse than the 0.41 eV of predicting none, and had the right sign in only 12 of 23 pairs that differ by 0.2 eV or more. Most compounds, and interface energies, are unchecked. The calculated gaps are 0.11 to 0.14 eV under the measured ones in Hara's thesis (Kyoto University). So these values are this method's, and aren't known to be a real contact's.", "properties": {}}, "notes": ["on this polar face the barrier is rough, as the potential's slope in the semiconductor's middle is followed in a straight line to the face", "every interface is clean and at 0 K; the search lets the outer 3 to 4 Å of each crystal mix, which for a reactive metal can take up most or all of the contact, as that may be only 11 Å thick", "the search is short and can miss the lowest arrangement, and the barriers have no image lowering or band bending", "the k-mesh is shifted to leave out the zone's centre, so states at a band's very edge aren't sampled; a negative barrier means that the Fermi level lies in the band, and its size is rough", "VASP supplied the band edges' small steps from the k-mesh to the true extrema, and the spin–orbit shift", "the search could add or remove outer atoms, so the element that meets the contact needn't be the one that usually ends this face"], "electron_barrier_eV": 1.96, "hole_barrier_eV": 0.95, "hse06_band_gap_eV": 2.91, "interface_energy_J_per_m2": 1.21, "interface_energy_with_no_reservoir_J_per_m2": 1.37, "values_are": "means over the cells", "cells_without_a_result": 0, "barrier_standard_error_eV": 0.19, "barrier_standard_error_is": "from these cells' scatter", "chemical_potentials_against_the_elements_eV": {"Si": -0.36, "C": -0.36, "La": -0.3, "Cu": -0.15}, "cells": [{"contact_face": "(10-11)", "contact_strains_percent": [-0.7, -4.6], "area_angstrom2": 65.6, "formula": "C72Cu25La16Si73", "electron_barrier_eV": 1.66, "hole_barrier_eV": 1.24, "interface_energy_J_per_m2": 1.14, "rough_electron_barrier_at_the_opposite_face_eV": 0.96, "k_mesh": [4, 4, 1], "largest_force_eV_per_angstrom": 0.041, "relaxation_settled": true, "thickest_mixed_layer_angstrom": 0.5, "contact_atoms": 41, "contact_atoms_over_3.6_angstrom_from_the_semiconductors": 25, "structure_from_the_learned_potential": {"lattice_angstrom": [[6.153, 5.329, 0.0], [-6.153, 5.329, 0.0], [1.544, 2.973, 36.258]], "species": ["La", "La", "La", "Cu", "Cu", "Cu", "La", "La", "La", "Si", "Cu", "Cu", "Cu", "Cu", "Cu", "Si", "Si", "Si", "Si", "Si", "Si", "Si", "Si", "C", "C", "C", "C", "C", "C", "C", "C", "Si", "Si", "Si", "Si", "Si", "Si", "Si", "Si", "C", "C", "C", "C", "C", "C", "C", "C", "Si", "Si", "Si", "Si", "Si", "Si", "Si", "Si", "C", "C", "C", "C", "C", "C", "C", "C", "Si", "Si", "Si", "Si", "Si", "Si", "Si", "Si", "C", "C", "C", "C", "C", "C", "C", "C", "Si", "Si", "Si", "Si", "Si", "Si", "Si", "Si", "C", "C", "C", "C", "C", "C", "C", "C", "Si", "Si", "Si", "Si", "Si", "Si", "Si", "Si", "C", "C", "C", "C", "C", "C", "C", "C", "Si", "Si", "Si", "Si", "Si", "Si", "Si", "Si", "C", "C", "C", "C", "C", "C", "C", "C", "Si", "Si", "Si", "Si", "Si", "Si", "Si", "Si", "C", "C", "C", "C", "C", "C", "C", "C", "Si", "Si", "Si", "Si", "Si", "Si", "Si", "Si", "C", "C", "C", "C", "C", "C", "C", "C", "Cu", "Cu", "La", "La", "La", "La", "Cu", "Cu", "Cu", "La", "La", "Cu", "La", "Cu", "Cu", "Cu", "Cu", "Cu", "La", "La", "La", "Cu", "Cu", "Cu", "Cu", "Cu", "Cu"], "cartesian_positions_angstrom": [[0.001, 0.847, -15.562], [-1.967, 6.07, -15.485], [1.96, 6.07, -15.485], [-4.146, 4.032, -15.49], [4.145, 4.036, -15.492], [0.002, 3.659, -14.788], [2.69, 3.378, -13.047], [-2.69, 3.377, -13.047], [-0.001, 8.956, -13.037], [0.0, 1.866, -12.724], [4.141, 5.884, -12.451], [0.001, 4.446, -12.453], [-4.144, 5.886, -12.454], [1.599, 6.269, -12.147], [-1.6, 6.265, -12.146], [4.572, 4.49, -10.461], [-4.572, 4.49, -10.462], [0.0, 7.103, -10.411], [1.462, 4.454, -10.387], [-1.464, 4.455, -10.385], [-3.084, 7.054, -10.379], [3.085, 7.053, -10.378], [0.0, 1.785, -10.356], [0.0, 8.912, -9.883], [3.047, 3.545, -9.851], [-3.047, 3.544, -9.85], [-1.525, 6.221, -9.72], [1.526, 6.221, -9.72], [4.622, 6.215, -9.715], [-4.62, 6.215, -9.715], [-0.001, 3.538, -9.679], [-0.0, 8.897, -7.926], [3.065, 3.552, -7.905], [-3.065, 3.552, -7.904], [4.614, 6.215, -7.844], [-1.532, 6.22, -7.848], [-4.613, 6.216, -7.844], [1.533, 6.22, -7.849], [-0.0, 3.551, -7.822], [1.536, 8.01, -7.283], [-1.536, 8.01, -7.283], [3.072, 5.32, -7.256], [-3.071, 5.32, -7.256], [0.001, 10.652, -7.251], [-1.547, 2.664, -7.237], [1.548, 2.664, -7.237], [0.0, 5.334, -7.228], [-3.074, 5.325, -5.353], [-1.536, 8.002, -5.365], [-1.543, 2.665, -5.344], [0.001, 5.333, -5.339], [1.538, 8.001, -5.365], [0.001, -0.005, -5.352], [1.545, 2.664, -5.344], [3.076, 5.325, -5.353], [-4.614, 6.214, -4.724], [3.08, 3.553, -4.721], [-3.08, 3.553, -4.721], [-1.54, 6.223, -4.726], [0.001, 8.88, -4.726], [4.615, 6.214, -4.724], [0.001, 3.552, -4.719], [1.542, 6.223, -4.726], [-4.615, 6.217, -2.831], [3.077, 3.553, -2.831], [-3.077, 3.553, -2.831], [-1.538, 6.217, -2.831], [0.0, 8.882, -2.831], [4.615, 6.217, -2.831], [0.0, 3.553, -2.831], [1.538, 6.217, -2.831], [0.0, 1.776, -2.204], [1.538, 4.441, -2.204], [-4.615, 4.441, -2.204], [-3.077, 7.105, -2.204], [4.615, 4.441, -2.204], [3.077, 7.105, -2.204], [-1.538, 4.441, -2.204], [0.0, 7.105, -2.204], [0.0, 1.776, -0.317], [1.538, 4.441, -0.317], [-4.615, 4.441, -0.317], [-3.077, 7.105, -0.317], [4.615, 4.441, -0.317], [3.077, 7.105, -0.317], [-1.538, 4.441, -0.317], [0.0, 7.105, -0.317], [-3.077, 5.329, 0.307], [-1.538, 7.993, 0.307], [-1.538, 2.664, 0.307], [0.0, 5.329, 0.307], [1.538, 7.993, 0.307], [0.0, 0.0, 0.307], [1.538, 2.664, 0.307], [3.077, 5.329, 0.307], [-3.077, 5.329, 2.2], [-1.538, 7.993, 2.2], [-1.538, 2.664, 2.2], [0.0, 5.329, 2.2], [1.538, 7.993, 2.2], [0.0, 0.0, 2.2], [1.538, 2.664, 2.2], [3.077, 5.329, 2.2], [0.0, 1.776, 2.831], [1.538, 4.441, 2.831], [-4.615, 4.441, 2.831], [-3.077, 7.105, 2.831], [4.615, 4.441, 2.831], [3.077, 7.105, 2.831], [-1.538, 4.441, 2.831], [0.0, 7.105, 2.831], [-0.002, 1.776, 4.72], [1.538, 4.443, 4.725], [-4.615, 4.435, 4.722], [-3.075, 7.104, 4.72], [4.62, 4.438, 4.723], [3.075, 7.102, 4.723], [-1.543, 4.438, 4.723], [0.001, 7.103, 4.723], [-4.615, 6.215, 5.336], [3.08, 3.553, 5.344], [-3.081, 3.545, 5.355], [-1.537, 6.215, 5.346], [0.004, 8.874, 5.355], [4.613, 6.215, 5.345], [-0.004, 3.554, 5.345], [1.538, 6.22, 5.356], [-4.615, 6.208, 7.22], [3.082, 3.558, 7.233], [-0.006, 3.558, 7.234], [4.607, 6.211, 7.237], [-1.531, 6.211, 7.237], [0.008, 8.87, 7.254], [-3.085, 3.541, 7.253], [1.538, 6.225, 7.255], [1.538, 2.665, 7.818], [-0.002, 10.652, 7.832], [-3.076, 5.322, 7.833], [-1.538, 7.985, 7.856], [-1.54, 2.656, 7.857], [3.065, 5.33, 7.864], [0.01, 5.33, 7.864], [1.539, 7.991, 7.926], [1.538, 2.635, 9.695], [6.13, 5.338, 9.721], [-3.055, 5.338, 9.723], [-1.56, 7.985, 9.756], [-1.515, 2.657, 9.759], [3.053, 5.325, 9.775], [0.023, 5.324, 9.774], [1.539, 7.998, 9.878], [-4.616, 6.227, 10.304], [3.074, 3.546, 10.365], [4.609, 6.193, 10.364], [0.004, 3.546, 10.366], [-1.533, 6.193, 10.365], [-0.027, 8.906, 10.43], [-3.05, 3.577, 10.434], [1.538, 6.199, 10.512], [4.662, 4.432, 11.864], [-1.607, 4.447, 11.873], [-4.622, 5.063, 12.414], [1.54, 3.659, 12.419], [-0.409, 7.057, 12.505], [3.489, 7.056, 12.509], [-2.525, 6.018, 14.399], [-0.541, 0.717, 14.422], [1.537, 5.926, 14.678], [3.69, 3.821, 15.221], [-0.606, 3.816, 15.235], [1.552, 1.672, 15.226], [1.536, 9.094, 15.442], [-0.518, 6.858, 15.652], [3.59, 6.86, 15.655], [-2.56, 3.176, 17.552], [1.546, 3.244, 17.315], [-0.51, 8.503, 17.548], [-0.476, 1.0, 17.79], [-2.597, 6.329, 17.791], [1.54, 6.311, 17.978], [-0.508, 4.074, 18.482], [3.594, 4.08, 18.477], [-4.614, 4.107, 18.476], [3.599, 5.99, 20.118], [-4.61, 5.93, 20.094], [-0.509, 5.99, 20.119]]}, "structure_relaxed_in_r2scan": {"lattice_angstrom": [[6.153, 5.329, 0.0], [-6.153, 5.329, 0.0], [1.545, 2.92, 36.43]], "species": ["La", "La", "La", "Cu", "Cu", "Cu", "La", "La", "La", "Si", "Cu", "Cu", "Cu", "Cu", "Cu", "Si", "Si", "Si", "Si", "Si", "Si", "Si", "Si", "C", "C", "C", "C", "C", "C", "C", "C", "Si", "Si", "Si", "Si", "Si", "Si", "Si", "Si", "C", "C", "C", "C", "C", "C", "C", "C", "Si", "Si", "Si", "Si", "Si", "Si", "Si", "Si", "C", "C", "C", "C", "C", "C", "C", "C", "Si", "Si", "Si", "Si", "Si", "Si", "Si", "Si", "C", "C", "C", "C", "C", "C", "C", "C", "Si", "Si", "Si", "Si", "Si", "Si", "Si", "Si", "C", "C", "C", "C", "C", "C", "C", "C", "Si", "Si", "Si", "Si", "Si", "Si", "Si", "Si", "C", "C", "C", "C", "C", "C", "C", "C", "Si", "Si", "Si", "Si", "Si", "Si", "Si", "Si", "C", "C", "C", "C", "C", "C", "C", "C", "Si", "Si", "Si", "Si", "Si", "Si", "Si", "Si", "C", "C", "C", "C", "C", "C", "C", "C", "Si", "Si", "Si", "Si", "Si", "Si", "Si", "Si", "C", "C", "C", "C", "C", "C", "C", "C", "Cu", "Cu", "La", "La", "La", "La", "Cu", "Cu", "Cu", "La", "La", "Cu", "La", "Cu", "Cu", "Cu", "Cu", "Cu", "La", "La", "La", "Cu", "Cu", "Cu", "Cu", "Cu", "Cu"], "cartesian_positions_angstrom": [[0.001, 0.802, -15.562], [-1.973, 6.058, -15.573], [1.969, 6.058, -15.573], [-4.135, 4.001, -15.509], [4.134, 4.003, -15.509], [-0.001, 3.669, -14.823], [2.665, 3.393, -13.05], [-2.666, 3.393, -13.05], [-0.0, 8.966, -13.062], [0.0, 1.882, -12.683], [4.124, 5.894, -12.521], [0.0, 4.452, -12.505], [-4.124, 5.894, -12.521], [1.578, 6.296, -12.214], [-1.579, 6.296, -12.214], [4.566, 4.495, -10.473], [-4.566, 4.495, -10.473], [0.0, 7.112, -10.42], [1.454, 4.458, -10.396], [-1.454, 4.458, -10.396], [-3.077, 7.052, -10.388], [3.078, 7.052, -10.388], [0.0, 1.787, -10.34], [0.0, 8.918, -9.882], [3.046, 3.546, -9.854], [-3.046, 3.546, -9.854], [-1.523, 6.22, -9.715], [1.524, 6.22, -9.715], [4.615, 6.219, -9.708], [-4.614, 6.219, -9.708], [0.0, 3.538, -9.665], [0.0, 8.898, -7.931], [3.061, 3.548, -7.908], [-3.061, 3.548, -7.908], [4.612, 6.211, -7.844], [-1.531, 6.217, -7.845], [-4.611, 6.211, -7.844], [1.531, 6.217, -7.845], [0.0, 3.548, -7.816], [1.537, 8.008, -7.281], [-1.537, 8.009, -7.281], [3.07, 5.317, -7.25], [-3.07, 5.317, -7.25], [-0.0, 10.65, -7.246], [-1.547, 2.66, -7.23], [1.547, 2.66, -7.23], [-0.0, 5.332, -7.218], [-3.074, 5.322, -5.351], [-1.537, 8.002, -5.365], [-1.545, 2.663, -5.342], [-0.0, 5.332, -5.336], [1.537, 8.002, -5.365], [0.0, -0.006, -5.351], [1.545, 2.663, -5.342], [3.074, 5.322, -5.351], [-4.614, 6.213, -4.722], [3.08, 3.551, -4.719], [-3.08, 3.551, -4.719], [-1.541, 6.223, -4.725], [-0.0, 8.879, -4.726], [4.614, 6.213, -4.722], [0.0, 3.551, -4.717], [1.541, 6.223, -4.725], [-4.615, 6.217, -2.831], [3.077, 3.553, -2.831], [-3.077, 3.553, -2.831], [-1.538, 6.217, -2.831], [0.0, 8.882, -2.831], [4.615, 6.217, -2.831], [0.0, 3.553, -2.831], [1.538, 6.217, -2.831], [0.0, 1.776, -2.204], [1.538, 4.441, -2.204], [-4.615, 4.441, -2.204], [-3.077, 7.105, -2.204], [4.615, 4.441, -2.204], [3.077, 7.105, -2.204], [-1.538, 4.441, -2.204], [0.0, 7.105, -2.204], [0.0, 1.776, -0.317], [1.538, 4.441, -0.317], [-4.615, 4.441, -0.317], [-3.077, 7.105, -0.317], [4.615, 4.441, -0.317], [3.077, 7.105, -0.317], [-1.538, 4.441, -0.317], [0.0, 7.105, -0.317], [-3.077, 5.329, 0.307], [-1.538, 7.993, 0.307], [-1.538, 2.664, 0.307], [0.0, 5.329, 0.307], [1.538, 7.993, 0.307], [0.0, 0.0, 0.307], [1.538, 2.664, 0.307], [3.077, 5.329, 0.307], [-3.077, 5.329, 2.2], [-1.538, 7.993, 2.2], [-1.538, 2.664, 2.2], [0.0, 5.329, 2.2], [1.538, 7.993, 2.2], [0.0, 0.0, 2.2], [1.538, 2.664, 2.2], [3.077, 5.329, 2.2], [0.0, 1.776, 2.831], [1.538, 4.441, 2.831], [-4.615, 4.441, 2.831], [-3.077, 7.105, 2.831], [4.615, 4.441, 2.831], [3.077, 7.105, 2.831], [-1.538, 4.441, 2.831], [0.0, 7.105, 2.831], [-0.002, 1.782, 4.719], [1.538, 4.449, 4.723], [-4.615, 4.443, 4.721], [-3.075, 7.111, 4.719], [4.619, 4.444, 4.722], [3.076, 7.11, 4.72], [-1.542, 4.444, 4.722], [0.0, 7.11, 4.72], [-4.615, 6.223, 5.334], [3.08, 3.56, 5.341], [-3.081, 3.553, 5.35], [-1.538, 6.222, 5.342], [0.004, 8.882, 5.35], [4.614, 6.222, 5.342], [-0.003, 3.56, 5.342], [1.538, 6.229, 5.346], [-4.615, 6.221, 7.22], [3.079, 3.571, 7.231], [-0.003, 3.571, 7.231], [4.608, 6.226, 7.233], [-1.532, 6.226, 7.234], [0.005, 8.884, 7.247], [-3.082, 3.556, 7.247], [1.538, 6.236, 7.241], [1.538, 2.68, 7.82], [-0.002, 10.664, 7.831], [-3.076, 5.335, 7.832], [-1.537, 8.002, 7.856], [-1.541, 2.673, 7.857], [3.064, 5.347, 7.852], [0.012, 5.347, 7.852], [1.538, 8.003, 7.908], [1.538, 2.649, 9.696], [6.127, 5.358, 9.718], [-3.053, 5.358, 9.72], [-1.566, 8.009, 9.757], [-1.512, 2.682, 9.758], [3.057, 5.347, 9.759], [0.017, 5.346, 9.76], [1.538, 8.014, 9.853], [-4.616, 6.245, 10.305], [3.073, 3.572, 10.366], [4.608, 6.208, 10.366], [0.003, 3.572, 10.366], [-1.534, 6.207, 10.368], [-0.027, 8.927, 10.448], [-3.052, 3.598, 10.451], [1.537, 6.226, 10.513], [4.682, 4.507, 11.946], [-1.634, 4.528, 11.958], [-4.627, 5.059, 12.368], [1.537, 3.791, 12.367], [-0.414, 7.126, 12.459], [3.5, 7.127, 12.462], [-2.464, 5.892, 14.406], [-0.595, 0.591, 14.429], [1.541, 6.031, 14.719], [3.648, 3.727, 15.26], [-0.556, 3.723, 15.272], [1.554, 1.577, 15.197], [1.548, 9.067, 15.623], [-0.529, 6.822, 15.684], [3.609, 6.821, 15.692], [-2.53, 3.089, 17.641], [1.547, 3.061, 17.41], [-0.536, 8.419, 17.634], [-0.504, 0.881, 17.889], [-2.559, 6.211, 17.888], [1.542, 6.204, 18.103], [-0.462, 3.955, 18.595], [3.553, 3.958, 18.592], [-4.611, 4.004, 18.6], [3.598, 5.894, 20.227], [-4.609, 5.883, 20.183], [-0.509, 5.89, 20.229]]}}, {"contact_face": "(0001)", "contact_strains_percent": [-5.4, -5.4], "area_angstrom2": 57.4, "formula": "C63Cu24La16Si63", "electron_barrier_eV": 1.9, "hole_barrier_eV": 1.01, "interface_energy_J_per_m2": 1.09, "rough_electron_barrier_at_the_opposite_face_eV": 1.2, "k_mesh": [4, 4, 1], "largest_force_eV_per_angstrom": 0.1, "relaxation_settled": true, "thickest_mixed_layer_angstrom": 0.0, "contact_atoms": 40, "contact_atoms_over_3.6_angstrom_from_the_semiconductors": 32, "structure_from_the_learned_potential": {"lattice_angstrom": [[6.153, 5.329, 0.0], [-7.692, 2.664, 0.0], [0.758, 1.328, 37.942]], "species": ["Cu", "Cu", "Cu", "Cu", "Cu", "Cu", "Cu", "Cu", "La", "La", "La", "La", "Si", "Si", "Si", "Si", "Si", "Si", "Si", "C", "C", "C", "C", "C", "C", "C", "Si", "Si", "Si", "Si", "Si", "Si", "Si", "C", "C", "C", "C", "C", "C", "C", "Si", "Si", "Si", "Si", "Si", "Si", "Si", "C", "C", "C", "C", "C", "C", "C", "Si", "Si", "Si", "Si", "Si", "Si", "Si", "C", "C", "C", "C", "C", "C", "C", "Si", "Si", "Si", "Si", "Si", "Si", "Si", "C", "C", "C", "C", "C", "C", "C", "Si", "Si", "Si", "Si", "Si", "Si", "Si", "C", "C", "C", "C", "C", "C", "C", "Si", "Si", "Si", "Si", "Si", "Si", "Si", "C", "C", "C", "C", "C", "C", "C", "Si", "Si", "Si", "Si", "Si", "Si", "Si", "C", "C", "C", "C", "C", "C", "C", "Si", "Si", "Si", "Si", "Si", "Si", "Si", "C", "C", "C", "C", "C", "C", "C", "La", "La", "La", "La", "Cu", "Cu", "Cu", "Cu", "Cu", "Cu", "Cu", "Cu", "La", "La", "La", "La", "Cu", "Cu", "Cu", "Cu", "Cu", "Cu", "Cu", "Cu", "La", "La", "La", "La"], "cartesian_positions_angstrom": [[-1.537, 4.453, -15.123], [-3.083, 6.227, -15.112], [-2.3, 2.229, -15.11], [0.769, 4.905, -15.108], [-0.76, 0.479, -15.064], [2.324, 3.103, -15.058], [-4.637, 1.783, -15.06], [-6.153, 3.565, -14.969], [3.072, 5.343, -13.118], [-1.046, 6.656, -12.995], [0.108, 2.922, -12.993], [-3.693, 3.79, -12.996], [-1.538, 4.443, -10.489], [4.603, 4.433, -10.422], [1.536, 4.458, -10.42], [-3.061, 1.778, -10.418], [-0.005, 1.673, -10.332], [-4.702, 4.5, -10.33], [0.092, 7.155, -10.328], [-0.01, 3.518, -9.84], [-1.503, 6.23, -9.84], [-3.103, 3.585, -9.838], [-1.562, 0.863, -9.729], [1.576, 6.214, -9.731], [3.064, 3.591, -9.729], [-6.153, 3.555, -9.655], [-0.004, 3.543, -7.906], [-1.527, 6.221, -7.905], [-3.084, 3.565, -7.904], [-1.548, 0.878, -7.852], [1.555, 6.217, -7.853], [3.071, 3.569, -7.852], [-6.153, 3.554, -7.805], [0.001, 5.324, -7.278], [-1.544, 2.67, -7.277], [-3.071, 5.335, -7.275], [1.532, 2.677, -7.242], [-1.544, 7.984, -7.242], [-4.602, 2.667, -7.242], [3.077, 5.331, -7.22], [-4.606, 2.666, -5.346], [-3.072, 5.329, -5.362], [-1.538, 2.669, -5.363], [-0.001, 5.327, -5.363], [-0.002, -0.005, -5.346], [1.535, 2.671, -5.346], [3.078, 5.33, -5.337], [-6.152, 3.553, -4.724], [3.08, 3.55, -4.721], [-3.072, 3.556, -4.724], [-1.536, 6.214, -4.724], [-1.537, 0.893, -4.721], [-0.003, 3.555, -4.724], [1.535, 6.216, -4.721], [-6.153, 3.553, -2.831], [3.077, 3.553, -2.831], [-3.077, 3.553, -2.831], [-1.538, 6.217, -2.831], [-1.538, 0.888, -2.831], [0.0, 3.553, -2.831], [1.538, 6.217, -2.831], [0.0, 1.776, -2.204], [1.538, 4.441, -2.204], [-4.615, 4.441, -2.204], [4.615, 4.441, -2.204], [-3.077, 1.776, -2.204], [-1.538, 4.441, -2.204], [0.0, 7.105, -2.204], [0.0, 1.776, -0.317], [1.538, 4.441, -0.317], [-4.615, 4.441, -0.317], [4.615, 4.441, -0.317], [-3.077, 1.776, -0.317], [-1.538, 4.441, -0.317], [0.0, 7.105, -0.317], [-4.615, 2.664, 0.307], [-3.077, 5.329, 0.307], [-1.538, 2.664, 0.307], [0.0, 5.329, 0.307], [0.0, 0.0, 0.307], [1.538, 2.664, 0.307], [3.077, 5.329, 0.307], [-4.615, 2.664, 2.2], [-3.077, 5.329, 2.2], [-1.538, 2.664, 2.2], [0.0, 5.329, 2.2], [0.0, 0.0, 2.2], [1.538, 2.664, 2.2], [3.077, 5.329, 2.2], [0.0, 1.776, 2.831], [1.538, 4.441, 2.831], [-4.615, 4.441, 2.831], [4.615, 4.441, 2.831], [-3.077, 1.776, 2.831], [-1.538, 4.441, 2.831], [0.0, 7.105, 2.831], [0.0, 1.774, 4.73], [1.538, 4.44, 4.725], [-4.617, 4.439, 4.723], [4.616, 4.44, 4.723], [-3.078, 1.773, 4.725], [-1.538, 4.437, 4.723], [0.002, 7.102, 4.725], [-6.15, 3.548, 5.35], [3.079, 3.553, 5.343], [-3.08, 3.55, 5.343], [-1.537, 6.212, 5.343], [-1.542, 0.884, 5.349], [0.0, 3.554, 5.349], [1.538, 6.214, 5.354], [-1.531, 6.214, 7.235], [-3.08, 3.542, 7.235], [3.072, 3.555, 7.236], [1.538, 6.214, 7.256], [-1.548, 0.881, 7.249], [-6.146, 3.543, 7.249], [0.001, 3.558, 7.249], [-1.54, 7.983, 7.834], [1.544, 2.663, 7.834], [-1.544, 2.664, 7.834], [-3.077, 5.324, 7.838], [0.002, 5.339, 7.878], [-4.605, 2.652, 7.879], [3.064, 5.32, 7.879], [-3.076, 5.325, 9.725], [6.123, 5.327, 9.738], [1.552, 2.634, 9.739], [-1.521, 2.686, 9.738], [-0.022, 5.352, 9.806], [-4.582, 2.668, 9.808], [3.066, 5.293, 9.808], [0.003, 3.541, 10.317], [-6.162, 3.551, 10.318], [-1.532, 0.89, 10.319], [-3.049, 3.554, 10.434], [3.066, 3.522, 10.434], [-1.556, 6.236, 10.434], [1.538, 6.214, 10.521], [-6.286, 2.404, 12.443], [1.053, 4.023, 12.44], [-2.48, 1.573, 12.44], [-3.087, 5.336, 12.569], [-0.006, 1.779, 14.47], [-1.522, 3.558, 14.569], [5.364, 4.907, 14.573], [2.29, 2.202, 14.575], [-3.861, 3.117, 14.633], [-0.776, 5.765, 14.635], [3.081, 4.447, 14.638], [1.531, 6.22, 14.638], [-3.083, 5.33, 16.691], [0.754, 3.985, 16.652], [-6.174, 2.675, 16.654], [-2.3, 1.339, 16.647], [-1.545, 3.561, 18.73], [2.299, 2.226, 18.725], [1.528, 6.222, 18.702], [5.378, 4.89, 18.729], [-0.773, 5.78, 18.741], [3.068, 4.448, 18.716], [-3.854, 3.112, 18.717], [-0.006, 1.783, 18.722], [-3.1, 5.327, 20.811], [0.773, 3.998, 20.803], [-6.161, 2.682, 20.804], [-2.321, 1.337, 20.767]]}, "structure_relaxed_in_r2scan": {"lattice_angstrom": [[6.153, 5.329, 0.0], [-7.692, 2.664, 0.0], [0.748, 1.341, 37.997]], "species": ["Cu", "Cu", "Cu", "Cu", "Cu", "Cu", "Cu", "Cu", "La", "La", "La", "La", "Si", "Si", "Si", "Si", "Si", "Si", "Si", "C", "C", "C", "C", "C", "C", "C", "Si", "Si", "Si", "Si", "Si", "Si", "Si", "C", "C", "C", "C", "C", "C", "C", "Si", "Si", "Si", "Si", "Si", "Si", "Si", "C", "C", "C", "C", "C", "C", "C", "Si", "Si", "Si", "Si", "Si", "Si", "Si", "C", "C", "C", "C", "C", "C", "C", "Si", "Si", "Si", "Si", "Si", "Si", "Si", "C", "C", "C", "C", "C", "C", "C", "Si", "Si", "Si", "Si", "Si", "Si", "Si", "C", "C", "C", "C", "C", "C", "C", "Si", "Si", "Si", "Si", "Si", "Si", "Si", "C", "C", "C", "C", "C", "C", "C", "Si", "Si", "Si", "Si", "Si", "Si", "Si", "C", "C", "C", "C", "C", "C", "C", "Si", "Si", "Si", "Si", "Si", "Si", "Si", "C", "C", "C", "C", "C", "C", "C", "La", "La", "La", "La", "Cu", "Cu", "Cu", "Cu", "Cu", "Cu", "Cu", "Cu", "La", "La", "La", "La", "Cu", "Cu", "Cu", "Cu", "Cu", "Cu", "Cu", "Cu", "La", "La", "La", "La"], "cartesian_positions_angstrom": [[-1.543, 4.456, -15.154], [-3.071, 6.244, -15.126], [-2.305, 2.234, -15.112], [0.778, 4.897, -15.126], [-0.761, 0.495, -15.066], [2.334, 3.096, -15.075], [-4.648, 1.776, -15.039], [-6.146, 3.562, -14.989], [3.06, 5.351, -13.059], [-1.074, 6.63, -12.952], [0.131, 2.936, -12.96], [-3.682, 3.793, -12.957], [-1.538, 4.442, -10.495], [4.601, 4.425, -10.435], [1.529, 4.451, -10.436], [-3.058, 1.786, -10.434], [-0.012, 1.65, -10.349], [-4.717, 4.517, -10.335], [0.109, 7.158, -10.341], [-0.012, 3.508, -9.843], [-1.498, 6.231, -9.844], [-3.109, 3.589, -9.839], [-1.566, 0.861, -9.722], [1.577, 6.21, -9.727], [3.063, 3.591, -9.712], [-6.154, 3.553, -9.652], [-0.001, 3.54, -7.912], [-1.526, 6.224, -7.91], [-3.087, 3.563, -7.908], [-1.553, 0.878, -7.851], [1.557, 6.212, -7.853], [3.074, 3.573, -7.845], [-6.153, 3.554, -7.806], [-0.0, 5.321, -7.279], [-1.546, 2.671, -7.276], [-3.068, 5.334, -7.274], [1.533, 2.676, -7.236], [-1.545, 7.985, -7.238], [-4.603, 2.665, -7.238], [3.077, 5.332, -7.207], [-4.607, 2.665, -5.346], [-3.071, 5.329, -5.361], [-1.54, 2.67, -5.363], [-0.003, 5.326, -5.364], [-0.004, -0.006, -5.346], [1.534, 2.671, -5.345], [3.077, 5.33, -5.332], [-6.153, 3.553, -4.725], [3.08, 3.55, -4.721], [-3.073, 3.555, -4.725], [-1.537, 6.214, -4.725], [-1.537, 0.894, -4.721], [-0.003, 3.555, -4.725], [1.534, 6.217, -4.721], [-6.153, 3.553, -2.831], [3.077, 3.553, -2.831], [-3.077, 3.553, -2.831], [-1.538, 6.217, -2.831], [-1.538, 0.888, -2.831], [0.0, 3.553, -2.831], [1.538, 6.217, -2.831], [0.0, 1.776, -2.204], [1.538, 4.441, -2.204], [-4.615, 4.441, -2.204], [4.615, 4.441, -2.204], [-3.077, 1.776, -2.204], [-1.538, 4.441, -2.204], [0.0, 7.105, -2.204], [0.0, 1.776, -0.317], [1.538, 4.441, -0.317], [-4.615, 4.441, -0.317], [4.615, 4.441, -0.317], [-3.077, 1.776, -0.317], [-1.538, 4.441, -0.317], [0.0, 7.105, -0.317], [-4.615, 2.664, 0.307], [-3.077, 5.329, 0.307], [-1.538, 2.664, 0.307], [0.0, 5.329, 0.307], [0.0, 0.0, 0.307], [1.538, 2.664, 0.307], [3.077, 5.329, 0.307], [-4.615, 2.664, 2.2], [-3.077, 5.329, 2.2], [-1.538, 2.664, 2.2], [0.0, 5.329, 2.2], [0.0, 0.0, 2.2], [1.538, 2.664, 2.2], [3.077, 5.329, 2.2], [0.0, 1.776, 2.831], [1.538, 4.441, 2.831], [-4.615, 4.441, 2.831], [4.615, 4.441, 2.831], [-3.077, 1.776, 2.831], [-1.538, 4.441, 2.831], [0.0, 7.105, 2.831], [0.0, 1.775, 4.725], [1.538, 4.442, 4.72], [-4.616, 4.44, 4.719], [4.617, 4.441, 4.718], [-3.078, 1.774, 4.72], [-1.538, 4.438, 4.719], [0.002, 7.104, 4.72], [-6.15, 3.55, 5.345], [3.079, 3.554, 5.339], [-3.08, 3.552, 5.34], [-1.536, 6.213, 5.339], [-1.541, 0.885, 5.345], [0.0, 3.555, 5.346], [1.539, 6.216, 5.348], [-1.53, 6.217, 7.225], [-3.078, 3.543, 7.226], [3.072, 3.557, 7.225], [1.539, 6.216, 7.241], [-1.546, 0.885, 7.237], [-6.147, 3.545, 7.237], [0.004, 3.558, 7.237], [-1.539, 7.985, 7.833], [1.546, 2.665, 7.834], [-1.543, 2.666, 7.835], [-3.076, 5.327, 7.835], [0.005, 5.339, 7.869], [-4.606, 2.654, 7.871], [3.065, 5.324, 7.87], [-3.075, 5.325, 9.708], [6.12, 5.327, 9.724], [1.555, 2.632, 9.725], [-1.518, 2.69, 9.726], [-0.024, 5.35, 9.784], [-4.581, 2.672, 9.788], [3.07, 5.293, 9.786], [0.003, 3.542, 10.321], [-6.161, 3.554, 10.322], [-1.53, 0.888, 10.325], [-3.053, 3.558, 10.443], [3.075, 3.526, 10.438], [-1.555, 6.23, 10.437], [1.538, 6.214, 10.521], [-6.296, 2.354, 12.377], [1.108, 4.043, 12.371], [-2.514, 1.608, 12.371], [-3.076, 5.335, 12.522], [-0.008, 1.777, 14.508], [-1.512, 3.562, 14.572], [5.353, 4.912, 14.611], [2.286, 2.186, 14.592], [-3.857, 3.112, 14.65], [-0.778, 5.773, 14.652], [3.067, 4.433, 14.669], [1.534, 6.213, 14.71], [-3.075, 5.353, 16.714], [0.749, 3.969, 16.707], [-6.181, 2.658, 16.705], [-2.31, 1.344, 16.702], [-1.545, 3.56, 18.764], [2.296, 2.233, 18.753], [1.534, 6.22, 18.748], [5.372, 4.893, 18.774], [-0.784, 5.783, 18.786], [3.065, 4.448, 18.758], [-3.865, 3.116, 18.746], [-0.013, 1.778, 18.782], [-3.094, 5.329, 20.832], [0.786, 4.014, 20.837], [-6.17, 2.69, 20.831], [-2.332, 1.345, 20.839]]}}, {"contact_face": "(11-20)", "contact_strains_percent": [5.4, -5.4], "area_angstrom2": 57.4, "formula": "C63Cu27La15Si65", "electron_barrier_eV": 2.31, "hole_barrier_eV": 0.6, "interface_energy_J_per_m2": 1.4, "rough_electron_barrier_at_the_opposite_face_eV": 0.98, "k_mesh": [4, 4, 1], "largest_force_eV_per_angstrom": 0.112, "relaxation_settled": true, "thickest_mixed_layer_angstrom": 0.6, "contact_atoms": 42, "contact_atoms_over_3.6_angstrom_from_the_semiconductors": 26, "structure_from_the_learned_potential": {"lattice_angstrom": [[6.153, 5.329, 0.0], [-7.692, 2.664, 0.0], [0.537, 2.723, 38.501]], "species": ["La", "La", "Cu", "Cu", "Cu", "Cu", "La", "Si", "La", "La", "Cu", "Cu", "Cu", "Si", "Si", "Si", "Si", "Si", "Si", "Si", "C", "C", "C", "C", "C", "C", "C", "Si", "Si", "Si", "Si", "Si", "Si", "Si", "C", "C", "C", "C", "C", "C", "C", "Si", "Si", "Si", "Si", "Si", "Si", "Si", "C", "C", "C", "C", "C", "C", "C", "Si", "Si", "Si", "Si", "Si", "Si", "Si", "C", "C", "C", "C", "C", "C", "C", "Si", "Si", "Si", "Si", "Si", "Si", "Si", "C", "C", "C", "C", "C", "C", "C", "Si", "Si", "Si", "Si", "Si", "Si", "Si", "C", "C", "C", "C", "C", "C", "C", "Si", "Si", "Si", "Si", "Si", "Si", "Si", "C", "C", "C", "C", "C", "C", "C", "Si", "Si", "Si", "Si", "Si", "Si", "Si", "C", "C", "C", "C", "C", "C", "C", "Si", "Si", "Si", "Si", "Si", "Si", "Si", "C", "C", "C", "C", "C", "C", "C", "Si", "Cu", "Cu", "Cu", "Cu", "La", "La", "Cu", "Cu", "La", "Cu", "Cu", "La", "Cu", "Cu", "Cu", "Cu", "La", "La", "Cu", "Cu", "Cu", "Cu", "La", "La", "Cu", "Cu", "Cu", "Cu", "La", "La"], "cartesian_positions_angstrom": [[-2.204, 3.923, -15.345], [1.055, 6.396, -15.351], [1.001, 3.353, -15.319], [-5.052, 4.343, -15.315], [-1.926, 6.974, -14.981], [-1.802, 1.037, -14.831], [3.351, 4.049, -13.154], [-3.211, 1.888, -12.941], [-6.373, 3.337, -12.939], [-0.318, 3.342, -12.855], [-1.496, 6.004, -12.385], [-3.193, 4.127, -12.305], [1.048, 6.0, -12.229], [-4.594, 4.459, -10.441], [-3.063, 1.78, -10.432], [1.532, 4.458, -10.424], [4.709, 4.463, -10.413], [-0.014, 1.762, -10.38], [-1.604, 4.494, -10.344], [-0.02, 7.028, -10.33], [3.101, 3.581, -9.837], [-6.14, 3.532, -9.835], [-0.023, 3.569, -9.816], [-1.542, 0.896, -9.753], [1.566, 6.218, -9.737], [-3.098, 3.538, -9.733], [-1.541, 6.217, -9.641], [3.087, 3.565, -7.907], [-6.148, 3.547, -7.897], [-0.008, 3.558, -7.891], [-1.542, 0.893, -7.867], [-3.086, 3.549, -7.854], [1.547, 6.216, -7.852], [-1.54, 6.218, -7.798], [1.542, 2.667, -7.299], [-1.537, 2.669, -7.254], [3.082, 5.326, -7.25], [-4.621, 2.663, -7.247], [0.004, 0.016, -7.248], [-3.092, 5.328, -7.242], [0.01, 5.322, -7.24], [-4.616, 2.666, -5.348], [-3.084, 5.33, -5.346], [-1.536, 2.666, -5.352], [0.005, 5.324, -5.344], [0.005, 0.009, -5.347], [1.541, 2.666, -5.37], [3.08, 5.327, -5.35], [-6.15, 3.558, -4.725], [3.072, 3.552, -4.724], [-3.076, 3.552, -4.723], [-1.538, 6.218, -4.725], [-1.537, 0.89, -4.723], [0.004, 3.548, -4.726], [1.541, 6.217, -4.722], [-6.153, 3.553, -2.831], [3.077, 3.553, -2.831], [-3.077, 3.553, -2.831], [-1.538, 6.217, -2.831], [-1.538, 0.888, -2.831], [0.0, 3.553, -2.831], [1.538, 6.217, -2.831], [0.0, 1.776, -2.204], [1.538, 4.441, -2.204], [-4.615, 4.441, -2.204], [4.615, 4.441, -2.204], [-3.077, 1.776, -2.204], [-1.538, 4.441, -2.204], [0.0, 7.105, -2.204], [0.0, 1.776, -0.317], [1.538, 4.441, -0.317], [-4.615, 4.441, -0.317], [4.615, 4.441, -0.317], [-3.077, 1.776, -0.317], [-1.538, 4.441, -0.317], [0.0, 7.105, -0.317], [-4.615, 2.664, 0.307], [-3.077, 5.329, 0.307], [-1.538, 2.664, 0.307], [0.0, 5.329, 0.307], [0.0, 0.0, 0.307], [1.538, 2.664, 0.307], [3.077, 5.329, 0.307], [-4.615, 2.664, 2.2], [-3.077, 5.329, 2.2], [-1.538, 2.664, 2.2], [0.0, 5.329, 2.2], [0.0, 0.0, 2.2], [1.538, 2.664, 2.2], [3.077, 5.329, 2.2], [0.0, 1.776, 2.831], [1.538, 4.441, 2.831], [-4.615, 4.441, 2.831], [4.615, 4.441, 2.831], [-3.077, 1.776, 2.831], [-1.538, 4.441, 2.831], [0.0, 7.105, 2.831], [0.002, 1.771, 4.73], [1.538, 4.442, 4.728], [-4.614, 4.439, 4.724], [4.615, 4.439, 4.724], [-3.077, 1.776, 4.725], [-1.539, 4.435, 4.728], [-0.001, 7.102, 4.727], [-6.146, 3.548, 5.348], [3.077, 3.551, 5.345], [-3.083, 3.551, 5.35], [-1.541, 6.21, 5.344], [-1.542, 0.885, 5.345], [0.004, 3.548, 5.347], [1.54, 6.221, 5.351], [3.076, 3.544, 7.244], [-1.543, 6.212, 7.243], [1.54, 6.228, 7.254], [-6.136, 3.543, 7.252], [0.005, 3.547, 7.249], [-3.089, 3.547, 7.255], [-1.545, 0.886, 7.248], [-7.684, 2.665, 7.82], [-1.548, 2.668, 7.83], [0.008, 5.333, 7.836], [1.549, 2.654, 7.86], [3.06, 5.316, 7.86], [-3.086, 5.32, 7.867], [-4.61, 2.659, 7.922], [-0.006, 0.036, 9.716], [0.023, 5.323, 9.73], [-1.526, 2.674, 9.739], [3.069, 5.302, 9.773], [1.546, 2.636, 9.78], [-3.11, 5.296, 9.786], [-4.612, 2.662, 9.898], [-1.543, 6.227, 10.255], [-1.539, 0.888, 10.258], [-0.003, 3.553, 10.288], [-6.181, 3.548, 10.435], [3.063, 3.546, 10.457], [-3.039, 3.529, 10.468], [1.545, 6.186, 10.487], [-1.528, 6.404, 12.092], [-2.452, 4.161, 12.31], [-6.792, 3.381, 12.351], [0.837, 6.757, 12.35], [3.795, 3.526, 12.37], [0.857, 3.903, 12.531], [-2.276, 1.209, 12.523], [0.085, 1.634, 14.555], [-1.553, 3.488, 14.578], [-4.61, 3.872, 14.573], [3.134, 4.287, 14.638], [1.543, 6.161, 14.64], [-1.526, 6.554, 14.87], [0.809, 0.873, 16.808], [3.787, 3.416, 16.827], [0.856, 7.034, 16.826], [-2.309, 4.259, 16.814], [0.775, 3.899, 16.818], [-2.282, 1.237, 16.781], [-1.535, 3.495, 19.021], [1.545, 6.128, 18.98], [0.036, 1.674, 18.991], [3.102, 4.331, 18.978], [-1.531, 6.561, 18.988], [-4.595, 3.888, 18.989], [3.871, 3.439, 21.084], [0.735, 0.845, 21.191], [-2.191, 4.293, 21.271], [0.753, 6.979, 21.098], [-2.266, 1.282, 21.15], [0.778, 3.85, 21.287]]}, "structure_relaxed_in_r2scan": {"lattice_angstrom": [[6.153, 5.329, 0.0], [-7.692, 2.664, 0.0], [0.579, 2.716, 38.64]], "species": ["La", "La", "Cu", "Cu", "Cu", "Cu", "La", "Si", "La", "La", "Cu", "Cu", "Cu", "Si", "Si", "Si", "Si", "Si", "Si", "Si", "C", "C", "C", "C", "C", "C", "C", "Si", "Si", "Si", "Si", "Si", "Si", "Si", "C", "C", "C", "C", "C", "C", "C", "Si", "Si", "Si", "Si", "Si", "Si", "Si", "C", "C", "C", "C", "C", "C", "C", "Si", "Si", "Si", "Si", "Si", "Si", "Si", "C", "C", "C", "C", "C", "C", "C", "Si", "Si", "Si", "Si", "Si", "Si", "Si", "C", "C", "C", "C", "C", "C", "C", "Si", "Si", "Si", "Si", "Si", "Si", "Si", "C", "C", "C", "C", "C", "C", "C", "Si", "Si", "Si", "Si", "Si", "Si", "Si", "C", "C", "C", "C", "C", "C", "C", "Si", "Si", "Si", "Si", "Si", "Si", "Si", "C", "C", "C", "C", "C", "C", "C", "Si", "Si", "Si", "Si", "Si", "Si", "Si", "C", "C", "C", "C", "C", "C", "C", "Si", "Cu", "Cu", "Cu", "Cu", "La", "La", "Cu", "Cu", "La", "Cu", "Cu", "La", "Cu", "Cu", "Cu", "Cu", "La", "La", "Cu", "Cu", "Cu", "Cu", "La", "La", "Cu", "Cu", "Cu", "Cu", "La", "La"], "cartesian_positions_angstrom": [[-2.326, 3.96, -15.361], [1.046, 6.431, -15.397], [0.935, 3.428, -15.39], [-5.191, 4.338, -15.392], [-1.946, 7.015, -15.103], [-1.844, 1.053, -14.904], [3.332, 4.057, -13.186], [-3.198, 1.869, -12.925], [-6.37, 3.3, -12.953], [-0.356, 3.338, -12.844], [-1.554, 6.051, -12.379], [-3.19, 4.132, -12.317], [1.014, 5.975, -12.297], [-4.592, 4.463, -10.451], [-3.053, 1.773, -10.427], [1.537, 4.455, -10.443], [4.739, 4.44, -10.438], [0.012, 1.753, -10.392], [-1.586, 4.501, -10.338], [-0.008, 7.012, -10.341], [3.11, 3.578, -9.835], [-6.128, 3.518, -9.825], [-0.01, 3.559, -9.809], [-1.526, 0.883, -9.769], [1.577, 6.21, -9.73], [-3.085, 3.539, -9.734], [-1.525, 6.21, -9.616], [3.094, 3.566, -7.909], [-6.138, 3.538, -7.894], [-0.003, 3.555, -7.891], [-1.533, 0.888, -7.874], [-3.079, 3.548, -7.853], [1.553, 6.21, -7.848], [-1.534, 6.214, -7.787], [1.549, 2.663, -7.298], [-1.532, 2.665, -7.252], [3.09, 5.324, -7.245], [-4.614, 2.658, -7.242], [0.01, 0.013, -7.239], [-3.087, 5.324, -7.234], [0.016, 5.318, -7.229], [-4.614, 2.663, -5.346], [-3.084, 5.327, -5.343], [-1.534, 2.664, -5.352], [0.01, 5.321, -5.34], [0.006, 0.009, -5.345], [1.543, 2.664, -5.37], [3.084, 5.325, -5.349], [-6.148, 3.557, -4.726], [3.074, 3.552, -4.725], [-3.074, 3.55, -4.723], [-1.536, 6.217, -4.728], [-1.536, 0.889, -4.723], [0.006, 3.546, -4.726], [1.544, 6.216, -4.722], [-6.153, 3.553, -2.831], [3.077, 3.553, -2.831], [-3.077, 3.553, -2.831], [-1.538, 6.217, -2.831], [-1.538, 0.888, -2.831], [0.0, 3.553, -2.831], [1.538, 6.217, -2.831], [0.0, 1.776, -2.204], [1.538, 4.441, -2.204], [-4.615, 4.441, -2.204], [4.615, 4.441, -2.204], [-3.077, 1.776, -2.204], [-1.538, 4.441, -2.204], [0.0, 7.105, -2.204], [0.0, 1.776, -0.317], [1.538, 4.441, -0.317], [-4.615, 4.441, -0.317], [4.615, 4.441, -0.317], [-3.077, 1.776, -0.317], [-1.538, 4.441, -0.317], [0.0, 7.105, -0.317], [-4.615, 2.664, 0.307], [-3.077, 5.329, 0.307], [-1.538, 2.664, 0.307], [0.0, 5.329, 0.307], [0.0, 0.0, 0.307], [1.538, 2.664, 0.307], [3.077, 5.329, 0.307], [-4.615, 2.664, 2.2], [-3.077, 5.329, 2.2], [-1.538, 2.664, 2.2], [0.0, 5.329, 2.2], [0.0, 0.0, 2.2], [1.538, 2.664, 2.2], [3.077, 5.329, 2.2], [0.0, 1.776, 2.831], [1.538, 4.441, 2.831], [-4.615, 4.441, 2.831], [4.615, 4.441, 2.831], [-3.077, 1.776, 2.831], [-1.538, 4.441, 2.831], [0.0, 7.105, 2.831], [0.001, 1.774, 4.727], [1.538, 4.443, 4.726], [-4.616, 4.44, 4.722], [4.613, 4.44, 4.723], [-3.078, 1.777, 4.723], [-1.542, 4.437, 4.726], [-0.001, 7.105, 4.725], [-6.148, 3.552, 5.346], [3.075, 3.551, 5.343], [-3.084, 3.551, 5.346], [-1.542, 6.213, 5.342], [-1.542, 0.886, 5.34], [0.002, 3.551, 5.343], [1.538, 6.222, 5.346], [3.071, 3.548, 7.236], [-1.544, 6.215, 7.235], [1.538, 6.229, 7.242], [-6.141, 3.546, 7.244], [0.002, 3.55, 7.238], [-3.091, 3.549, 7.245], [-1.546, 0.889, 7.235], [-7.688, 2.667, 7.821], [-1.549, 2.67, 7.829], [0.006, 5.334, 7.833], [1.543, 2.658, 7.86], [3.061, 5.322, 7.85], [-3.089, 5.323, 7.861], [-4.614, 2.662, 7.91], [-0.005, 0.033, 9.71], [0.018, 5.322, 9.723], [-1.536, 2.671, 9.73], [3.06, 5.305, 9.754], [1.544, 2.634, 9.774], [-3.117, 5.301, 9.774], [-4.617, 2.663, 9.874], [-1.547, 6.223, 10.248], [-1.54, 0.88, 10.263], [-0.015, 3.55, 10.302], [-6.184, 3.549, 10.418], [3.063, 3.553, 10.436], [-3.05, 3.537, 10.44], [1.537, 6.192, 10.463], [-1.497, 6.397, 12.067], [-2.424, 4.147, 12.296], [-6.763, 3.381, 12.369], [0.875, 6.739, 12.366], [3.816, 3.535, 12.355], [0.877, 3.9, 12.503], [-2.24, 1.195, 12.507], [0.118, 1.657, 14.583], [-1.542, 3.472, 14.609], [-4.577, 3.875, 14.508], [3.112, 4.261, 14.656], [1.591, 6.182, 14.659], [-1.491, 6.573, 14.818], [0.845, 0.894, 16.82], [3.766, 3.39, 16.842], [0.887, 7.06, 16.844], [-2.352, 4.231, 16.815], [0.743, 3.924, 16.882], [-2.261, 1.198, 16.8], [-1.56, 3.489, 19.051], [1.522, 6.126, 19.009], [0.023, 1.664, 19.019], [3.089, 4.315, 18.995], [-1.546, 6.55, 19.016], [-4.606, 3.883, 19.003], [3.859, 3.447, 21.139], [0.741, 0.86, 21.252], [-2.203, 4.304, 21.324], [0.748, 7.008, 21.141], [-2.234, 1.29, 21.133], [0.753, 3.896, 21.272]]}}], "notes_on_the_results": {"notes": ["the search could add or remove atoms at the chemical potentials given, as if from a reservoir, and the interface energy includes what that gained; had the two crystals been their only source, with pure elements left over, the same cells would give 1.37 J/m², or less if those elements reacted in turn"]}, "run_times": ["structure search with the learned potential PET-MAD, 3 runs (166 to 186 atoms): 805 to 974 s each on 16 vCPUs (AMD EPYC).", "r²SCAN relaxation in our DFT code, 3 runs (166 to 186 atoms): 155 to 281 s each on 16 vCPUs (Intel Xeon).", "r²SCAN single point in our DFT code (186 atoms): 1,152 s on 16 vCPUs (Intel Xeon).", "r²SCAN single point in our DFT code, 2 runs (166 to 170 atoms): 194 to 265 s each on 16 vCPUs (Intel Xeon)."]}